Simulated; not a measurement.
{"formula": "Pb7PoBr12", "space_group": "R-3", "property": "electric field gradients and quadrupole couplings", "method": {"name": "r²SCAN+rVV10", "program": "dft", "known_error": "In our tests on 74 crystals, 83 quadrupole couplings of various elements lay typically 10% from the measured ones, and within 25% four times in five, though small ones can be far off."}, "notes": ["The gradients are for atoms at rest. Vzz is the tensor's principal value of largest size. A coupling is the size of eQVzz/h, for the isotope's tabulated quadrupole moment Q (Stone, IAEA, INDC(NDS)-0833, 2021). A site's number counts its element's sites in the structure's order.", "Spin–orbit coupling is left out, which can move the gradients at and beside Pb and Po. In our tests it moved some heavy elements' by next to nothing, and Bi's in Bi₂Se₃ by over half.", "The remaining notes are on the crystal's structure and ground state.", "Nearly all the compounds of Po from which the hull is built are copies of like elements' compounds, so a missing competing phase is likelier than usual.", "Without spin–orbit coupling, the gap in r²SCAN+rVV10 of a compound of Pb, Bi or Po can be far wider than the real one, as it is in PbTe and Bi₂Te₃.", "With spin–orbit coupling a gap in r²SCAN+rVV10 is usually too narrow, so it needn't be nearer the real one than the gap without."], "caution": "Some of these results are doubtful; see the notes after them.", "values": {"sites": {"Pb1": {"Vzz_1e21_V_per_m2": -1.7, "asymmetry": 0.0}, "Pb2": {"Vzz_1e21_V_per_m2": -12.9, "asymmetry": 0.12}, "Po": {"Vzz_1e21_V_per_m2": 6.08, "asymmetry": 0.0}, "Br1": {"Vzz_1e21_V_per_m2": -2.67, "asymmetry": 0.86, "Vzz_axis": "at 66° to its shortest bond (to Pb)", "isotope": "79Br", "quadrupole_coupling_size_MHz": 19.9, "highest_NQR_line_MHz": 11.1}, "Br2": {"Vzz_1e21_V_per_m2": -18.9, "asymmetry": 0.7, "Vzz_axis": "at 89° to its shortest bond (to Pb)", "isotope": "79Br", "quadrupole_coupling_size_MHz": 141, "highest_NQR_line_MHz": 76.3}}}, "structure": {"cell": {"a": 15.858, "c": 10.626}, "sites": [["Pb", "3a", 0, 0, 0], ["Pb", "18f", 0.0477, 0.1855, 0.3206], ["Po", "3b", 0, 0, 0.5], ["Br", "18f", 0.0424, 0.1733, 0.8353], ["Br", "18f", 0.0382, 0.5917, 0.1583]], "relaxed_in": "r²SCAN+rVV10", "starting_structure": "a guess, made by putting other elements into another crystal's structure, with its cell estimated from like compounds, by learned potentials and a fit to DFT's volumes"}, "ground_state": {"method": "r²SCAN+rVV10", "program": "dft", "energy_above_hull_meV_per_atom": 70, "magnetic_order": "none"}, "notes_on_the_results": {"notes": ["By Löwdin's projections, Br1's p orbital along the axis of Vzz holds 1.81 electrons, and the two across it 1.78 each on average; Br2's p orbital along the axis of Vzz holds 1.94 electrons, and the two across it 1.73 each on average. These counts move charge from anions to cations, so they compare only between sites with like neighbours, and to about 0.03 electron. In our tests such counts followed large changes of a gradient, but not always those of about 10%.", "We haven't compared a gradient at Pb1, Pb2 and Po with measurement, so the known error doesn't cover it.", "Where the asymmetry is near 1, Vzz's sign and axis say little."]}, "run_times": {"this_property": ["r²SCAN+rVV10 single point with electric field gradients (20 atoms, 4×4×4 k-mesh): 17 s on 16 vCPUs (Intel Xeon).", "r²SCAN+rVV10 single point (20 atoms, 4×4×4 k-mesh): 28 s on 16 vCPUs (Intel Xeon).", "Together these used 12 vCPU-minutes."]}}